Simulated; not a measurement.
{"formula": "C30H18O6", "space_group": "P-1", "property": "spin–orbit splittings at the band edges", "method": {"name": "r²SCAN with spin–orbit coupling", "program": "dft", "known_error": "In our tests on 11 semiconductors with no atom heavier than tellurium, r²SCAN's split-off energies were typically 5% under the measured ones (in Carrier and Wei, arXiv:cond-mat/0403409), while its gaps are usually too narrow, and its spin splittings have had only one test against measurement (Sakano et al., arXiv:1205.3005)."}, "notes": ["The bands, and so the gap, were made self-consistent with spin–orbit coupling, with no atom moved.", "The crystal has an inversion, which with time reversal keeps every level twofold, so no band's spins are split.", "Coordinates of k are in the reciprocal axes of the conventional cell.", "The remaining notes are on the crystal's structure and ground state.", "In a crystal of molecules, the gap in r²SCAN+rVV10 was typically 35 to 45% narrower than by G₀W₀ in our tests."], "values": {"r²SCAN_gap_without_the_coupling_eV": 2.31, "r²SCAN_gap_with_the_coupling_eV": 2.31, "valence_top_at": "near k = (−0.23, 0.12, 0.4)", "conduction_bottom_at": "zone-boundary point k = (0.5, 0, −0.5)", "valence_spin_splitting_meV": 0, "valence_spin_splitting_coefficient_α_eV_Å": 0, "conduction_spin_splitting_meV": 0, "conduction_spin_splitting_coefficient_α_eV_Å": 0}, "structure": {"cell": {"a": 5.646, "b": 9.454, "c": 10.994, "alpha": 107.21, "beta": 99.81, "gamma": 105.31}, "sites": [["C", "2i", 0.0328, 0.3681, 0.4124], ["C", "2i", 0.0647, 0.9839, 0.8533], ["C", "2i", 0.0664, 0.2307, 0.3236], ["C", "2i", 0.1037, 0.5465, 0.638], ["C", "2i", 0.1363, 0.4159, 0.5496], ["C", "2i", 0.1516, 0.6583, 0.9824], ["C", "2i", 0.1794, 0.178, 0.6129], ["C", "2i", 0.1873, 0.0443, 0.1975], ["C", "2i", 0.1942, 0.5858, 0.7803], ["C", "2i", 0.2652, 0.3196, 0.5992], ["C", "2i", 0.2719, 0.1823, 0.3128], ["C", "2i", 0.3916, 0.6516, 0.9938], ["C", "2i", 0.3992, 0.1381, 0.6526], ["C", "2i", 0.3964, 0.7413, 0.3384], ["C", "2i", 0.4192, 0.604, 0.8628], ["H", "2i", -0.017, 0.1076, 0.5932], ["H", "2i", 0.0418, 0.6836, 0.0522], ["H", "2i", 0.2094, 0.0733, 0.938], ["H", "2i", 0.1932, 0.7156, 0.3095], ["H", "2i", 0.3, 0.9767, 0.156], ["H", "2i", 0.4029, 0.0332, 0.6718], ["H", "2i", 0.4625, 0.2413, 0.3776], ["H", "2i", 0.4136, 0.4105, 0.1666], ["H", "2i", 0.4703, 0.3241, 0.9154], ["O", "2i", 0.0281, 0.6181, 0.8536], ["O", "2i", 0.142, 0.8721, 0.7778], ["O", "2i", 0.4744, 0.6293, 0.3707]], "relaxed_in": "r²SCAN+rVV10", "starting_structure": "a measured one from the Crystallography Open Database"}, "ground_state": {"method": "r²SCAN+rVV10", "program": "dft", "energy_above_hull_meV_per_atom": 328, "magnetic_order": "none"}, "notes_on_the_results": {"notes": ["Without the coupling, neither edge is a threefold level that lies clear of the other bands, so no split-off energy is given.", "The remaining notes are on the crystal's structure and ground state.", "Its volume ends 6% smaller than in the measured structure from which it began. The calculation leaves out thermal and zero-point expansion."]}, "run_times": {"this_property": ["r²SCAN single point, 2 runs (54 atoms): 6 s (24 k-points) and 18 s (84 k-points) on 16 vCPUs (AMD EPYC).", "r²SCAN single point with band energies, 2 runs (54 atoms, 24 k-points): 11 s (bands at 16 k-points) and 16 s (bands at 70 k-points) on 16 vCPUs (AMD EPYC).", "r²SCAN+SOC single point with band energies (54 atoms, 24 k-points, with a search for the band edges over many further k-points): 29 s on 16 vCPUs (AMD EPYC).", "Together these used 21 vCPU-minutes."]}}